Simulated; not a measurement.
{"formula": "CdTi4ON2", "space_group": "P-6m2", "property": "band gap", "method": {"name": "HSE06, without phonons or spin–orbit coupling", "program": "dft", "known_error": "In our tests HSE06 closed several narrow gaps, of up to 0.3 eV, and an optical one of 0.75 eV. A zero can also be false where the real crystal has a lower symmetry."}, "notes": ["The calculation keeps the crystal's symmetry, so it could miss a gap that needs orbitals or charges to order, or atoms to pair."], "values": {"band_gap_eV": 0.0}, "structure": {"cell": {"a": 3.011, "c": 12.137}, "sites": [["Cd", "1a", 0, 0, 0], ["Ti", "2g", 0, 0, 0.3854], ["Ti", "2h", "1/3", "2/3", 0.2019], ["O", "1d", "1/3", "2/3", 0.5], ["N", "2i", "2/3", "1/3", 0.2913]], "relaxed_in": "r²SCAN", "starting_structure": "a calculated one from the Open Quantum Materials Database"}, "ground_state": {"method": "r²SCAN", "program": "dft", "energy_above_hull_meV_per_atom": 32, "band_gap_eV": 0.0, "magnetic_order": "none"}, "run_times": {"this_property": ["HSE06 single point with band energies (8 atoms, 243 k-points, bands at 11 k-points): 21 s on 16 vCPUs (AMD EPYC).", "HSE06 single point (8 atoms, 243 k-points): 12 s on 16 vCPUs (Intel Xeon).", "Together these used 8.8 vCPU-minutes."]}}